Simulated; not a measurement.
{"formula": "MnV2Se4", "space_group": "C2/m", "property": "relaxed structure and formation energy", "method": {"name": "r²SCAN", "program": "dft", "known_error": "On compounds other than oxides and halides in our tests, it missed measured formation enthalpies by 0.06 eV per atom and volumes by 1.6% on average. Its competing phases and elements may have used any of our builds. Put on one zero, their energies agreed within 0.13 meV per atom in nine of ten, but about one magnetic run in fifty ended in another state."}, "notes": ["A learned potential took the relaxation's first steps, and DFT finished it. No distortion of lower symmetry was looked for, except any that an order of spins or orbitals brings, so the crystal may be unstable against one.", "The hull is built from a list of measured and predicted phases of these elements, in the same method. Most of those were relaxed by a learned potential and then loosely by DFT, which in a few left the potential's cell as it was.", "In our tests the cohesive energies of 22 transition metals missed by 0.4 eV per atom on average, and a compound carries its elements' errors in proportion.", "A label such as Se1 counts that element's sites, in the structure's order.", "The formation energy is relative to antiferromagnetic δ-Mn (lower in r²SCAN than its usual form), bcc V and trigonal Se.", "Our list of phases has no other structure of this formula, so none was compared.", "Its gap is called direct or indirect in the zone of the magnetic cell, which is twice as large as the crystal's primitive cell and folds its bands.", "r²SCAN can choose the wrong magnetic order, or give one to a crystal that really has none."], "caution": "Some of these results are doubtful; see the notes after them.", "values": {"formation_energy_eV_per_atom": -0.985, "energy_above_hull_meV_per_atom": 1, "cohesive_energy_eV_per_atom": 4.23, "band_gap_eV": 0.53, "gap_is_direct": false, "least_direct_gap_eV": 0.57, "density_g_per_cm3": 5.57, "volume_Å3_per_atom": 20.13, "magnetic_order": "antiferromagnetic", "kind_of_order_is_decided_in_this_method": true, "net_moment_μB_per_formula_unit": 0.0, "dimensions_of_bonding": 3, "is_polar": false, "nearest_neighbours_Å": {"V–Se": 2.47, "Mn–Se": 2.64}, "neighbours": {"Mn": "6 Se (2 at 2.64 and 4 at 2.69 Å) and 2 V at 3.14 Å [MnSe₆ octahedron, angles 86 to 94°]", "V": "6 Se at 2.47 to 2.66 Å, 1 Mn at 3.14 Å and 2 V at 3.20 Å [VSe₆ octahedron, angles 80 to 100°]", "Se1": "3 V (1 at 2.47 and 2 at 2.52 Å) and 1 Mn at 2.64 Å", "Se2": "3 V (2 at 2.64 and 1 at 2.66 Å) and 2 Mn at 2.69 Å"}, "shortest_distances_of_other_pairs_Å": {"Mn–Mn": 3.69}, "lowest_mixture_of_other_formulas": [{"formula": "V5Se8", "space_group": "C2/m", "share_of_atoms": 0.464, "formation_energy_eV_per_atom": -0.98, "structure_is_from": "the Materials Project"}, {"formula": "MnSe", "space_group": "F-43m", "share_of_atoms": 0.286, "formation_energy_eV_per_atom": -0.94, "structure_is_from": "the Materials Project"}, {"formula": "V3Se4", "space_group": "C2/m", "share_of_atoms": 0.25, "formation_energy_eV_per_atom": -1.047, "structure_is_from": "the Materials Project"}], "energy_above_that_mixture_meV_per_atom": 1}, "structure": {"cell": {"a": 13.545, "b": 3.687, "c": 6.245, "beta": 115.35}, "sites": [["Mn", "2a", 0, 0, 0], ["V", "4i", 0.2548, 0, 0.2949], ["Se", "4i", 0.1199, 0, 0.4633], ["Se", "4i", 0.3588, 0, 0.0167]], "relaxed_in": "r²SCAN", "before_relaxation": {"source": "a calculated one from the Open Quantum Materials Database", "space_group": "C2/m", "cell": {"a": 13.455, "b": 3.445, "c": 6.179, "beta": 116.37}, "sites": [["Mn", "2a", 0, 0, 0], ["V", "4i", 0.2534, 0, 0.317], ["Se", "4i", 0.1104, 0, 0.4592], ["Se", "4i", 0.3568, 0, 0.0198]]}}, "notes_on_the_results": {"notes": ["Through its 6 Se, Mn shares faces with 2 V, edges with 2 Mn, and corners with 12 V. Through its 6 Se, V shares a face with 1 Mn, edges with 6 V, and corners with 6 Mn.", "The MnSe in the mixture lies 40 meV per atom below its usual form, which is in space group Fm-3m (COD 1541251).", "The relaxed crystal is itself among the listed phases, one built by analogy.", "In its magnetic order, a distortion shifts atoms by up to 0.02 Å, which is averaged out in the structure that is given. Before that averaging, half of V has 6 Se at 2.47 to 2.66 Å and half has 6 Se at 2.46 to 2.68 Å.", "Without a U, the gap in r²SCAN of a compound with moments on an open d shell can be several times too narrow."]}, "run_times": {"relaxation_and_ground_state": ["The learned potential PET-OMat, first guess at the structure, which DFT may not use (7 atoms): 10 s on 4 vCPUs (AMD EPYC).", "r²SCAN single point, 13 runs (spin-polarised): from 12 s (7 atoms, 128 k-points, light settings) to 32 s (7 atoms, 288 k-points) on 4 vCPUs (AMD EPYC), summing to 4.4 min.", "r²SCAN single point, 6 runs (spin-polarised): from 7 s (14 atoms, 64 k-points, light settings) to 12 s (14 atoms, 144 k-points) on 16 vCPUs (AMD EPYC), summing to 60 s.", "r²SCAN relaxation, 5 runs (spin-polarised): from 8 s (7 atoms, 135 k-points, 2 steps) to 37 s (14 atoms, 180 k-points, 6 steps) on 16 vCPUs (AMD EPYC), summing to 1.9 min.", "r²SCAN single point with band energies, 2 runs (14 atoms, 144 k-points, spin-polarised): 40 s (bands at 37 k-points) and 68 s (bands at 158 k-points) on 16 vCPUs (AMD EPYC).", "Together these used 93 vCPU-minutes."]}}